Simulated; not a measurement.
{"series": "exchange with a surface group, as the face changes (reaction: AsH₂C(CH₃)₃(g) + Cl* → AsHC(CH₃)₃* + HCl(g); crystal: InP; cover of the other sites: none; other atom's group: H; at a surface In atom)", "what_changes": "the face", "about": "These values are gathered from the members' own records, and the series may have further members that aren't given here. A pair of members is compared in the methods that have both. The methods disagree on it if two put it in opposite orders, each by more than any stated margin, and it's otherwise too close to tell if one is within that margin. Signs are counted likewise. A percentage is null where the mean size is within the margin. Agreement between methods doesn't show that they're right.", "quantities": [{"quantity": "the largest rise on the whole way from the reactants to the products, any desorption included, in eV", "methods_and_checks": ["Plane-wave PAW DFT on slabs in the DFT code, with no zero-point terms. A learned potential proposed the structures, r²SCAN+rVV10 converged them, and any other method is a single point on those. This sort of step hasn't been checked against measurements. Where 17 of our saddles' energies from the gas were set against experiments, mostly for small molecules on silicon and metals, r²SCAN+rVV10 was off by 0.38 eV on average (70% of their mean size), and too low in 16. On the same structures the error was 0.30 eV (55%) in rev-vdW-DF2, 0.28 eV (51%) in RPBE. RPBE has no dispersion term, so can put a state that dispersion binds, as it does a large adsorbed molecule, far too high. The methods' agreement is therefore also counted without it."], "members": [{"member": "(110)", "note": "No saddle was found.", "r²SCAN+rVV10": 1.71, "HSE06-D3(BJ)": 1.77, "rev-vdW-DF2": 1.47, "RPBE": 1.06, "ωB97M-V": 1.75}, {"member": "(111)A-2×2", "note": "Its own record lists a doubt. It counts from the gas bound at another site.", "r²SCAN+rVV10": 1.75, "HSE06-D3(BJ)": 1.76, "rev-vdW-DF2": 1.53, "RPBE": 1.35, "ωB97M-V": 1.88}], "agreement": {"margin": 0.03, "all methods but RPBE": {"on_each_member's_sign": {"agree": 2, "disagree": 0}, "on_each_pair's_order": {"agree": 0, "disagree": 0, "too_close_to_tell": 1}}, "all methods": {"on_each_member's_sign": {"agree": 2, "disagree": 0}, "on_each_pair's_order": {"agree": 0, "disagree": 0, "too_close_to_tell": 1}}, "HSE06-D3(BJ) against r²SCAN+rVV10": {"on_each_member's_sign": {"agree": 2, "disagree": 0}, "on_each_pair's_order": {"agree": 0, "disagree": 0, "too_close_to_tell": 1}, "mean_difference": 0.035, "mean_absolute_difference_as_percent_of_the_mean_size": 2.0, "mean_absolute_difference_in_changes_between_members_as_percent_of_their_mean_size": 125.0}, "rev-vdW-DF2 against r²SCAN+rVV10": {"on_each_member's_sign": {"agree": 2, "disagree": 0}, "on_each_pair's_order": {"agree": 1, "disagree": 0}, "mean_difference": -0.23, "mean_absolute_difference_as_percent_of_the_mean_size": 13.3, "mean_absolute_difference_in_changes_between_members_as_percent_of_their_mean_size": 50.0}, "ωB97M-V against r²SCAN+rVV10": {"on_each_member's_sign": {"agree": 2, "disagree": 0}, "on_each_pair's_order": {"agree": 1, "disagree": 0}, "mean_difference": 0.085, "mean_absolute_difference_as_percent_of_the_mean_size": 4.9, "mean_absolute_difference_in_changes_between_members_as_percent_of_their_mean_size": 225.0}, "RPBE against r²SCAN+rVV10": {"on_each_member's_sign": {"agree": 2, "disagree": 0}, "on_each_pair's_order": {"agree": 1, "disagree": 0}, "mean_difference": -0.525, "mean_absolute_difference_as_percent_of_the_mean_size": 30.3, "mean_absolute_difference_in_changes_between_members_as_percent_of_their_mean_size": 625.0}}}, {"quantity": "the adsorption energy, in eV", "methods_and_checks": ["Plane-wave PAW DFT on slabs in the DFT code, with no zero-point terms. A learned potential proposed the structures, r²SCAN+rVV10 converged them, and any other method is a single point on those. This sort of step hasn't been checked against measurements. Where 17 of our saddles' energies from the gas were set against experiments, mostly for small molecules on silicon and metals, r²SCAN+rVV10 was off by 0.38 eV on average (70% of their mean size), and too low in 16. On the same structures the error was 0.30 eV (55%) in rev-vdW-DF2, 0.28 eV (51%) in RPBE. RPBE has no dispersion term, so can put a state that dispersion binds, as it does a large adsorbed molecule, far too high. The methods' agreement is therefore also counted without it."], "members": [{"member": "(110)", "r²SCAN+rVV10": -1.23, "HSE06-D3(BJ)": -1.47, "rev-vdW-DF2": -1.05, "RPBE": -0.29, "ωB97M-V": -1.3}, {"member": "(111)A-2×2", "note": "Its own record lists a doubt.", "r²SCAN+rVV10": -1.06, "HSE06-D3(BJ)": -1.24, "rev-vdW-DF2": -0.9, "RPBE": -0.17, "ωB97M-V": -1.1}], "agreement": {"margin": 0.03, "all methods but RPBE": {"on_each_member's_sign": {"agree": 2, "disagree": 0}, "on_each_pair's_order": {"agree": 1, "disagree": 0}}, "all methods": {"on_each_member's_sign": {"agree": 2, "disagree": 0}, "on_each_pair's_order": {"agree": 1, "disagree": 0}}, "HSE06-D3(BJ) against r²SCAN+rVV10": {"on_each_member's_sign": {"agree": 2, "disagree": 0}, "on_each_pair's_order": {"agree": 1, "disagree": 0}, "mean_difference": -0.21, "mean_absolute_difference_as_percent_of_the_mean_size": 18.3, "mean_absolute_difference_in_changes_between_members_as_percent_of_their_mean_size": 35.3}, "rev-vdW-DF2 against r²SCAN+rVV10": {"on_each_member's_sign": {"agree": 2, "disagree": 0}, "on_each_pair's_order": {"agree": 1, "disagree": 0}, "mean_difference": 0.17, "mean_absolute_difference_as_percent_of_the_mean_size": 14.8, "mean_absolute_difference_in_changes_between_members_as_percent_of_their_mean_size": 11.8}, "ωB97M-V against r²SCAN+rVV10": {"on_each_member's_sign": {"agree": 2, "disagree": 0}, "on_each_pair's_order": {"agree": 1, "disagree": 0}, "mean_difference": -0.055, "mean_absolute_difference_as_percent_of_the_mean_size": 4.8, "mean_absolute_difference_in_changes_between_members_as_percent_of_their_mean_size": 17.6}, "RPBE against r²SCAN+rVV10": {"on_each_member's_sign": {"agree": 2, "disagree": 0}, "on_each_pair's_order": {"agree": 1, "disagree": 0}, "mean_difference": 0.915, "mean_absolute_difference_as_percent_of_the_mean_size": 79.9, "mean_absolute_difference_in_changes_between_members_as_percent_of_their_mean_size": 29.4}}}, {"quantity": "the reaction energy, in eV", "methods_and_checks": ["Plane-wave PAW DFT on slabs in the DFT code, with no zero-point terms. A learned potential proposed the structures, r²SCAN+rVV10 converged them, and any other method is a single point on those. This sort of step hasn't been checked against measurements. Where 17 of our saddles' energies from the gas were set against experiments, mostly for small molecules on silicon and metals, r²SCAN+rVV10 was off by 0.38 eV on average (70% of their mean size), and too low in 16. On the same structures the error was 0.30 eV (55%) in rev-vdW-DF2, 0.28 eV (51%) in RPBE. RPBE has no dispersion term, so can put a state that dispersion binds, as it does a large adsorbed molecule, far too high. The methods' agreement is therefore also counted without it."], "members": [{"member": "(110)", "r²SCAN+rVV10": 0.48, "HSE06-D3(BJ)": 0.3, "rev-vdW-DF2": 0.42, "RPBE": 0.78, "ωB97M-V": 0.46}, {"member": "(111)A-2×2", "note": "Its own record lists a doubt.", "r²SCAN+rVV10": 0.48, "HSE06-D3(BJ)": 0.32, "rev-vdW-DF2": 0.43, "RPBE": 0.8, "ωB97M-V": 0.44}], "agreement": {"margin": 0.03, "all methods but RPBE": {"on_each_member's_sign": {"agree": 2, "disagree": 0}, "on_each_pair's_order": {"agree": 0, "disagree": 0, "too_close_to_tell": 1}}, "all methods": {"on_each_member's_sign": {"agree": 2, "disagree": 0}, "on_each_pair's_order": {"agree": 0, "disagree": 0, "too_close_to_tell": 1}}, "HSE06-D3(BJ) against r²SCAN+rVV10": {"on_each_member's_sign": {"agree": 2, "disagree": 0}, "on_each_pair's_order": {"agree": 0, "disagree": 0, "too_close_to_tell": 1}, "mean_difference": -0.17, "mean_absolute_difference_as_percent_of_the_mean_size": 35.4, "mean_absolute_difference_in_changes_between_members_as_percent_of_their_mean_size": null}, "rev-vdW-DF2 against r²SCAN+rVV10": {"on_each_member's_sign": {"agree": 2, "disagree": 0}, "on_each_pair's_order": {"agree": 0, "disagree": 0, "too_close_to_tell": 1}, "mean_difference": -0.055, "mean_absolute_difference_as_percent_of_the_mean_size": 11.5, "mean_absolute_difference_in_changes_between_members_as_percent_of_their_mean_size": null}, "ωB97M-V against r²SCAN+rVV10": {"on_each_member's_sign": {"agree": 2, "disagree": 0}, "on_each_pair's_order": {"agree": 0, "disagree": 0, "too_close_to_tell": 1}, "mean_difference": -0.03, "mean_absolute_difference_as_percent_of_the_mean_size": 6.2, "mean_absolute_difference_in_changes_between_members_as_percent_of_their_mean_size": null}, "RPBE against r²SCAN+rVV10": {"on_each_member's_sign": {"agree": 2, "disagree": 0}, "on_each_pair's_order": {"agree": 0, "disagree": 0, "too_close_to_tell": 1}, "mean_difference": 0.31, "mean_absolute_difference_as_percent_of_the_mean_size": 64.6, "mean_absolute_difference_in_changes_between_members_as_percent_of_their_mean_size": null}}}]}